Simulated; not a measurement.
{"material": "amorphous SiO₂/largely crystalline HfO₂ with an oxide layer of 50% Gd and 50% Sm, at 3.6×10¹⁴ cations/cm²", "family": "thinner and thicker dipole layers between amorphous silica and largely crystalline hafnia", "design": {"dopant": "Sm", "codopant": "Gd", "share": 50, "cations": 4}, "added_cations_1e14_per_cm2": {"Gd": 1.81, "Sm": 1.81}, "method": "Learned potentials made this structure. NEP89 quenched the two films, and PET-MAD relaxed them, and then, with every mass set to 25 u, melted the middle of the stack at 5000 K, held it at 3200 K for 4.5 ps, cooled it to 1400 K in 9 ps and then to 100 K, and relaxed it. r²SCAN in VASP at 420 eV (PAW, Γ point, dipole correction) then relaxed it for up to 12 steps, towards 0.12 eV/Å. Atoms tagged 0 stayed where the potentials put them, and those tagged 2 moved as one body. A threshold shift is the vacuum step of a blank, which is the same stack with a layer of HfO₂, less this stack's. The learned potential is poor for open 4f shells, so it melted Y in place of Gd, and only the DFT relaxation tells the two apart. There Gd is trivalent, with its 4f electrons held in the core, so their levels are left out of the gap. The learned potential is poor for open 4f shells, so it melted Y in place of Sm, and only the DFT relaxation tells the two apart. There Sm is trivalent, with its 4f electrons held in the core, so their levels are left out of the gap. Our DFT code has no PAW file of Eu, Gd or Yb with 4f in the core, so VASP calculated these cells. The undoped ones are our DFT code's. The blank's layer has as many cations as this one. What HSE06 adds to the blank is taken from a blank with eight. No cell was tested for whether bonds still join the silica to the hafnia.", "check_against_measurements": "At this dose the method failed its check. With La, Al and Y, mean shifts from the blank were 0.165 V off, where predicting no shift gives 0.166, though the three came out in the measured order. From the stack with no layer, which wasn't the check's zero, they were 0.05 V off. The measured values were interpolated or scaled from other doses, and the other elements and quantities are unchecked at this one. Measured with Gd alone, in other stacks: about −0.35 V from a cap of unknown dose, though +0.11 V without the gate's silicon overlayer (Caraveo-Frescas et al., Applied Physics Letters, 2012). No measured shift was compared for Sm.", "limits": "There is no silicon channel, gate metal or fixed charge, and the layer was put at the interface by hand. The potentials have no explicit long-range electrostatics. PET-MAD's energies favour large dipoles more than r²SCAN's do, so it probably exaggerates differences between layers. The slab's free faces can set its gap. The melt's height is fixed by an assumed volume for each oxide, which the added thickness mostly repeats.", "note": "This is one small glass. Its step scatters from glass to glass by 0.6 to 1.2 V, depending on the layer, so only the mean of many is a prediction. A state's shares are of its weight inside VASP's PAW spheres, and another division would give other shares.", "caution": "Some of these results are doubtful; see the notes after them.", "zero_of_the_shifts": "The blank only adds HfO₂ to HfO₂, which should shift nothing, yet its vacuum step lies 0.21 ± 0.05 V from that of the stack with no layer, for an unknown cause. So the zero of these shifts is unsure by about that much, and those from the blank were mostly more negative than the measured ones.", "threshold_shift_of_all_cells_V": {"mean": -0.301, "standard_error": 0.076, "cells": 128, "mean_from_the_stack_with_no_layer": -0.088}, "r2SCAN": {"vacuum_step_hafnia_less_silica_eV": -1.342, "slab_gap_eV": 4.003, "highest_filled_state_shares": {"O": 0.95, "Si": 0.0, "Hf": 0.05, "Gd": 0.0, "Sm": 0.0}, "lowest_empty_state_shares": {"O": 0.13, "Si": 0.0, "Hf": 0.63, "Gd": 0.23, "Sm": 0.01}, "threshold_shift_V": -0.273, "largest_force_left_eV_per_angstrom": 0.188, "dopants": {"Gd": {"effective_coordination_number": 5.5, "oxygen_bond_angstrom": 2.319, "share_of_its_oxygens_on_Si": 0.45, "share_of_its_oxygens_on_Hf": 0.64}, "Sm": {"effective_coordination_number": 5.39, "oxygen_bond_angstrom": 2.364, "share_of_its_oxygens_on_Si": 0.5, "share_of_its_oxygens_on_Hf": 0.75}}, "Si_O_Si_bridges": 40, "oxygens_on_one_Si": 16, "O_O_bonds": 0}, "structure_from_the_learned_potentials": {"cell_angstrom": [10.5, 10.5, 28.0], "elements": "O O Si O O O O Si O O O Si O O O Si O Si Si O O O O O O O Si O Si Si O O O Si O O Si O Si O Si O O O O Si O O Si O Si O O O O Si O O Si O O Si Si O O Si Si O Si Si O O O O Hf O O O O O O O O O Hf Hf O Hf Hf O O Hf O Hf O O O Hf O Hf Hf O O O O O O Hf Hf O O O Hf Hf O O Hf O Hf O O Hf O O O Hf O O O O Hf Hf O Hf O O O Hf O O O O Hf Hf O O O Gd Sm O Gd O O Sm", "tags": "1000100110000110010010110010011010101111100110011111001110000100111100112212111222122212111221121121212122212211121212112222122111122211211121211111111111", "positions_angstrom": [[4.986, 0.828, 9.722], [10.329, 9.98, 5.549], [3.38, 1.358, 6.252], [6.757, 5.049, 8.446], [0.745, 9.229, 10.015], [6.169, 8.656, 5.748], [4.841, 9.188, 7.931], [3.866, 8.774, 12.079], [2.388, 2.487, 17.157], [3.032, 5.545, 5.323], [8.821, 7.913, 5.625], [7.364, 7.682, 6.292], [7.902, 3.769, 6.477], [8.51, 7.33, 10.21], [2.83, 2.387, 10.324], [0.332, 0.782, 6.367], [10.494, 8.426, 7.657], [4.05, 2.112, 9.288], [10.331, 9.633, 8.746], [9.469, 2.91, 8.473], [8.96, 4.716, 10.423], [4.723, 3.605, 9.073], [6.475, 9.111, 9.974], [7.208, 3.794, 13.877], [10.488, 4.592, 6.769], [1.016, 7.548, 5.358], [10.04, 3.754, 9.723], [3.54, 8.05, 5.986], [9.413, 3.357, 6.912], [4.357, 5.903, 11.779], [9.562, 0.065, 14.775], [0.295, 0.471, 7.97], [0.149, 2.642, 10.711], [10.304, 8.426, 6.027], [5.051, 4.948, 12.991], [1.853, 0.997, 5.931], [1.04, 9.537, 11.565], [8.078, 6.241, 12.532], [3.885, 2.962, 16.723], [4.252, 4.622, 16.658], [1.572, 2.144, 11.307], [9.912, 2.078, 6.045], [6.963, 6.157, 5.988], [6.51, 3.863, 11.069], [0.818, 4.655, 9.234], [3.625, 4.202, 6.09], [1.872, 6.428, 7.489], [0.082, 6.267, 11.581], [7.801, 8.464, 9.334], [3.99, 8.984, 10.471], [5.865, 4.561, 9.732], [1.523, 0.586, 11.609], [3.558, 1.579, 7.859], [3.666, 2.724, 5.4], [5.171, 5.892, 10.392], [5.058, 9.702, 9.474], [4.446, 7.302, 12.611], [4.324, 0.111, 5.785], [2.386, 6.914, 6.005], [5.187, 4.408, 6.457], [7.48, 7.823, 7.891], [9.005, 6.172, 11.229], [4.714, 9.126, 6.329], [2.556, 3.998, 7.313], [10.398, 9.269, 12.642], [8.121, 10.218, 15.354], [6.136, 3.618, 12.664], [1.615, 3.072, 12.67], [6.7, 4.818, 6.834], [1.29, 4.928, 7.725], [10.241, 7.757, 15.468], [8.793, 9.743, 9.186], [6.441, 5.806, 22.612], [1.191, 8.56, 20.852], [0.686, 9.598, 14.486], [1.182, 5.832, 20.66], [4.59, 9.824, 12.979], [8.43, 9.995, 16.985], [4.902, 2.208, 17.712], [4.695, 8.562, 20.84], [4.693, 0.587, 20.655], [6.441, 0.556, 22.608], [10.455, 5.534, 14.214], [2.938, 5.807, 22.606], [9.944, 9.68, 21.149], [8.189, 1.843, 22.244], [4.524, 7.312, 17.951], [8.19, 7.092, 22.242], [1.066, 3.463, 18.43], [3.114, 9.759, 18.931], [2.911, 4.423, 19.029], [4.691, 1.845, 22.238], [4.69, 3.31, 20.849], [4.739, 0.39, 18.515], [6.062, 6.62, 15.561], [9.941, 8.245, 22.677], [3.04, 7.279, 15.579], [8.716, 0.903, 18.563], [6.439, 8.247, 22.664], [4.551, 5.482, 18.583], [4.69, 7.097, 22.233], [0.891, 4.536, 16.764], [6.438, 2.997, 22.673], [6.427, 9.952, 18.894], [1.187, 3.308, 20.849], [9.938, 5.803, 22.612], [8.197, 8.557, 20.851], [1.239, 5.105, 12.662], [9.936, 4.427, 21.142], [9.937, 2.995, 22.669], [8.242, 4.862, 16.332], [1.285, 7.244, 17.659], [8.27, 5.327, 18.259], [2.937, 4.428, 21.142], [9.877, 9.681, 19.031], [2.944, 8.246, 22.663], [4.381, 5.889, 14.928], [9.944, 0.554, 22.621], [1.159, 6.133, 15.722], [2.247, 8.67, 12.299], [2.938, 2.996, 22.669], [2.944, 9.679, 21.138], [8.196, 0.581, 20.664], [4.692, 5.832, 20.656], [1.241, 9.563, 16.592], [1.189, 1.843, 22.241], [2.945, 0.555, 22.606], [7.837, 2.267, 17.455], [1.988, 0.528, 14.415], [8.433, 7.252, 17.759], [8.108, 2.94, 15.56], [6.441, 4.428, 21.143], [8.187, 3.304, 20.849], [1.188, 7.094, 22.241], [9.903, 2.675, 15.134], [7.454, 8.779, 15.035], [8.188, 5.831, 20.66], [10.178, 8.483, 17.497], [6.41, 4.82, 18.896], [9.901, 4.542, 19.017], [1.186, 0.585, 20.66], [2.451, 5.11, 14.397], [6.447, 9.68, 21.138], [2.888, 8.589, 17.281], [2.835, 5.527, 11.581], [10.376, 1.9, 18.476], [3.932, 2.585, 15.173], [4.949, 0.859, 14.295], [8.306, 6.508, 14.587], [5.372, 2.241, 12.77], [6.45, 8.373, 17.038], [7.119, 0.976, 15.082], [4.61, 9.804, 16.735], [1.512, 2.543, 14.934]]}, "structure_after_r2SCAN": {"cell_angstrom": [10.5, 10.5, 28.0], "elements": "O O Si O O O O Si O O O Si O O O Si O Si Si O O O O O O O Si O Si Si O O O Si O O Si O Si O Si O O O O Si O O Si O Si O O O O Si O O Si O O Si Si O O Si Si O Si Si O O O O Hf O O O O O O O O O Hf Hf O Hf Hf O O Hf O Hf O O O Hf O Hf Hf O O O O O O Hf Hf O O O Hf Hf O O Hf O Hf O O Hf O O O Hf O O O O Hf Hf O Hf O O O Hf O O O O Hf Hf O O O Gd Sm O Gd O O Sm", "tags": "1000100110000110010010110010011010101111100110011111001110000100111100112212111222122212111221121121212122212211121212112222122111122211211121211111111111", "positions_angstrom": [[5.036, 0.846, 9.693], [10.329, 9.98, 5.549], [3.38, 1.358, 6.252], [6.757, 5.049, 8.446], [0.769, 9.274, 10.017], [6.169, 8.656, 5.748], [4.841, 9.188, 7.931], [3.933, 8.935, 12.052], [2.722, 2.889, 17.159], [3.032, 5.545, 5.323], [8.821, 7.913, 5.625], [7.364, 7.682, 6.292], [7.902, 3.769, 6.477], [8.615, 7.37, 10.153], [2.832, 2.291, 10.371], [0.332, 0.782, 6.367], [10.494, 8.426, 7.657], [4.052, 2.11, 9.295], [10.331, 9.633, 8.746], [9.469, 2.91, 8.473], [8.932, 4.747, 10.337], [4.723, 3.605, 9.073], [6.477, 9.089, 9.974], [7.123, 4.008, 13.819], [10.488, 4.592, 6.769], [1.016, 7.548, 5.358], [10.043, 3.776, 9.715], [3.54, 8.05, 5.986], [9.413, 3.357, 6.912], [4.294, 5.99, 11.646], [10.181, 0.499, 14.562], [0.295, 0.471, 7.97], [0.173, 2.755, 10.785], [10.304, 8.426, 6.027], [5.055, 5.128, 12.863], [1.853, 0.997, 5.931], [0.975, 9.584, 11.565], [8.112, 6.309, 12.439], [4.104, 3.468, 16.458], [4.471, 5.123, 16.375], [1.572, 2.207, 11.394], [9.912, 2.078, 6.045], [6.963, 6.157, 5.988], [6.533, 4.001, 11.025], [0.827, 4.654, 9.223], [3.625, 4.202, 6.09], [1.872, 6.428, 7.489], [0.124, 6.183, 11.539], [7.816, 8.474, 9.323], [3.962, 9.057, 10.438], [5.838, 4.615, 9.698], [1.305, 0.665, 11.754], [3.558, 1.579, 7.859], [3.666, 2.724, 5.4], [5.115, 5.978, 10.268], [5.084, 9.724, 9.452], [4.395, 7.395, 12.524], [4.324, 0.111, 5.785], [2.386, 6.914, 6.005], [5.187, 4.408, 6.457], [7.48, 7.823, 7.891], [9.053, 6.173, 11.156], [4.714, 9.126, 6.329], [2.556, 3.998, 7.313], [10.426, 9.15, 12.684], [8.644, 10.736, 15.076], [6.098, 3.781, 12.598], [1.704, 3.127, 12.757], [6.7, 4.818, 6.834], [1.29, 4.928, 7.725], [10.63, 8.188, 15.371], [8.794, 9.769, 9.179], [6.766, 6.41, 22.348], [1.516, 9.164, 20.588], [1.148, 9.691, 14.301], [1.508, 6.436, 20.397], [4.836, 9.884, 12.892], [8.907, 10.521, 16.724], [5.248, 2.741, 17.351], [5.02, 9.166, 20.576], [5.018, 1.191, 20.391], [6.766, 1.16, 22.344], [10.67, 5.928, 14.199], [3.264, 6.411, 22.342], [10.269, 10.284, 20.886], [8.514, 2.447, 21.981], [4.785, 7.831, 17.69], [8.515, 7.696, 21.978], [1.381, 3.938, 18.298], [3.46, 10.333, 18.681], [3.234, 4.99, 18.799], [5.016, 2.449, 21.975], [5.015, 3.914, 20.586], [5.071, 0.976, 18.25], [6.222, 7.223, 15.29], [10.266, 8.849, 22.413], [3.227, 7.872, 15.317], [9.013, 1.405, 18.298], [6.764, 8.851, 22.4], [4.86, 5.998, 18.301], [5.016, 7.701, 21.97], [1.23, 4.946, 16.628], [6.764, 3.601, 22.41], [6.774, 10.56, 18.627], [1.512, 3.912, 20.585], [10.263, 6.407, 22.348], [8.522, 9.161, 20.588], [1.317, 5.164, 12.711], [10.261, 5.031, 20.878], [10.262, 3.599, 22.406], [8.408, 5.356, 16.153], [1.643, 7.784, 17.513], [8.571, 5.842, 18.044], [3.262, 5.032, 20.878], [10.197, 10.216, 18.828], [3.269, 8.85, 22.399], [4.574, 6.465, 14.612], [10.269, 1.158, 22.357], [1.458, 6.535, 15.593], [2.306, 8.923, 12.372], [3.263, 3.6, 22.405], [3.269, 10.283, 20.874], [8.521, 1.185, 20.4], [5.017, 6.436, 20.393], [1.505, 10.101, 16.437], [1.514, 2.447, 21.977], [3.27, 1.159, 22.342], [8.044, 2.756, 17.312], [2.6, 0.522, 14.307], [8.758, 7.759, 17.532], [8.217, 3.403, 15.404], [6.766, 5.032, 20.88], [8.512, 3.908, 20.586], [1.513, 7.698, 21.977], [9.982, 3.183, 14.867], [7.947, 9.292, 14.791], [8.513, 6.435, 20.396], [10.505, 8.983, 17.352], [6.714, 5.379, 18.664], [10.209, 5.052, 18.786], [1.511, 1.189, 20.396], [2.675, 5.657, 14.199], [6.772, 10.284, 20.875], [3.194, 9.113, 17.083], [2.79, 5.574, 11.448], [10.678, 2.392, 18.07], [3.925, 2.945, 14.964], [4.957, 1.042, 14.224], [8.6, 7.03, 14.397], [5.334, 2.402, 12.638], [6.782, 8.928, 16.754], [7.549, 1.405, 14.861], [4.924, 10.35, 16.5], [1.504, 2.342, 15.121]]}, "notes_on_the_results": {"known_limit": "Where our DFT code holds a lanthanide's 4f shell in the core, it uses pslibrary's PAW files with an added f projector. That projector was set by agreement with VASP, so a repeat in VASP isn't wholly independent. "}, "run_times": ["melt and quench of 2 cells with the learned potential PET-MAD, 64 runs (154 atoms): 2,703 to 4,880 s each on 4 vCPUs (AMD EPYC).", "r²SCAN relaxation in VASP, 128 runs (154 atoms): 825 to 3,685 s each on 16 vCPUs (AMD EPYC, Intel Xeon).", "HSE06 single point in VASP, 4 runs (154 atoms): 1,452 to 1,565 s each on 16 vCPUs (AMD EPYC)."]}